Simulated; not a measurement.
{"formula": "InBr", "space_group": "Cmcm", "property": "the electronic permittivity and Born charges in a chosen functional, on the same structure", "method": {"name": "the electrons' response, starting from the crystal as relaxed in r²SCAN+rVV10", "program": "our DFT code", "settings": {"functional": "hse06"}, "run_in": "HSE06", "as_run": ["Our DFT code calculated the response to a field by perturbation theory in HSE06, on the structure from r²SCAN+rVV10."], "by_quantity": ["birefringence: HSE06, on the structure from r²SCAN+rVV10, of the electrons alone, at long wavelengths; in size", "electronic permittivity: HSE06, on the structure from r²SCAN+rVV10", "refractive index: HSE06, on the structure from r²SCAN+rVV10, of the electrons alone, at long wavelengths"], "in_general": "Perturbation theory in the chosen functional, with no U, gives the electrons' response to a uniform field, with local fields and exchange and correlation. The structure and magnetic order stay the ground state's, so a difference between functionals is the electrons' alone. Against about 20 crystals' measurements, the mean permittivity in PBEsol was typically 10% high, in r²SCAN 4% high and in HSE06 2% off, more at narrow gaps. Our DFT code, or in a repeat VASP, gives the permittivity and the Born charges, and our own scripts impose the crystal's symmetry and the charges' sum rule, and take square roots for the indices."}, "notes": ["Our DFT code calculated the response to a field by perturbation theory in HSE06, on the structure from r²SCAN+rVV10."], "structure": {"cell": {"a": 4.515, "b": 12.204, "c": 4.516}, "sites": [["In", "4c", 0, 0.1041, 0.25], ["Br", "4c", 0, 0.3482, 0.25]], "relaxed_in": "r²SCAN+rVV10", "starting_structure": "a measured one from the Crystallography Open Database"}, "values": {"electronic_permittivity_in_HSE06": 7.14, "refractive_index_in_HSE06": 2.671, "birefringence_in_HSE06": 0.338}, "notes_on_the_results": {"notes": ["Electronic permittivity ε∞, with the ions held: 6.17 along a, 7.29 along b and 7.96 along c, with a mean of 7.14. Well below the gap and above the vibrations, the mean gives a refractive index of 2.671, and the birefringence is 0.338.", "Born charges in e, as means over directions: In +2.37, Br −2.37."]}, "run_times": {"this_calculation": ["Our DFT code, HSE06 single point (4 atoms, 75 k-points): 13 s on 16 vCPUs (AMD EPYC).", "Our DFT code, HSE06 DFPT permittivity and Born charges with their ground state (4 atoms, 75 k-points, 1,600-point k-mesh for the field's response in a reduced basis, 3×3×3 k-mesh for the exact exchange in that response): 12 min on 32 vCPUs (Intel Xeon).", "Together these used 6.3 vCPU-hours."]}}